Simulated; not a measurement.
{"formula": "Bi2Cu(SeO3)4", "space_group": "P2_1/c", "property": "refractive index and optical absorption", "method": {"name": "r²SCAN by independent particles, moved to HSE06's gap, without excitons, local fields, phonons or spin–orbit coupling", "program": "dft", "known_error": "We have no test on magnets, and in our tests on 54 other crystals with direct gaps over 1.2 eV, it missed the refractive index measured below the gap by 3% on average."}, "notes": ["In a magnet one shift for all transitions is crude, and those within an ion's own shell, which colour many such crystals, are missing. If p, d or f levels of Bi form a band edge, spin–orbit coupling mixes them, which can brighten a weak or forbidden transition, though not one that parity forbids, and can shrink the spread between polarisations.", "The onsets share the error of HSE06's gap. In our tests on nine magnetic oxides of copper, HSE06's gap was always wider than the measured one, by 1.4 eV on average.", "Coordinates of k are in the reciprocal axes of the conventional cell.", "The remaining notes are on the crystal's structure and ground state.", "r²SCAN can choose the wrong magnetic order, or give one to a crystal that really has none."], "caution": "The crystal's structure or ground state is in some doubt; see the notes after the results.", "structure": {"cell": {"a": 10.625, "b": 7.289, "c": 8.163, "beta": 110.78}, "sites": [["Bi", "4e", 0.4017, 0.1196, 0.2517], ["Cu", "2a", 0, 0, 0], ["Se", "4e", 0.1314, 0.1659, 0.3864], ["Se", "4e", 0.3096, 0.672, 0.3576], ["O", "4e", 0.0476, 0.1321, 0.8276], ["O", "4e", 0.1471, 0.1117, 0.1872], ["O", "4e", 0.2959, 0.2247, 0.4784], ["O", "4e", 0.3151, 0.6155, 0.5623], ["O", "4e", 0.408, 0.5158, 0.306], ["O", "4e", 0.42, 0.6441, 0.9172]], "relaxed_in": "r²SCAN", "starting_structure": "a calculated one from the Materials Project"}, "values": {"refractive_index_at_long_wavelengths": 1.94, "electronic_permittivity": 3.76, "refractive_index_at_589_nm": 1.98, "refractive_index_at_589_nm_by_polarisation": {"nearly perpendicular to the bc plane": 1.95, "along b": 1.96, "at 4° from c": 2.03}, "birefringence_at_long_wavelengths": 0.072, "birefringence_at_589_nm": 0.079, "abbe_number": 32, "onset_of_direct_absorption_at_1_per_μm_eV": 4.14, "onset_above_band_gap_eV": 0.32, "onset_of_direct_absorption_at_10_per_μm_eV": 5.89, "direct_absorption_at_589_nm_per_μm": 0, "efficiency_of_an_ideal_solar_cell_0.5_μm_thick_by_direct_absorption_percent": 0.0}, "ground_state": {"method": "r²SCAN", "program": "dft", "energy_above_hull_meV_per_atom": 0, "magnetic_order": "ferromagnetic", "kind_of_order_is_decided_in_this_method": false}, "notes_on_the_results": {"notes": ["Every transition is moved up by 1.81 eV, which makes the least direct gap 3.97 eV, as in HSE06. The band gap in HSE06 is 3.82 eV, and without a phonon or the flip of a spin nothing is absorbed between the two.", "The transition across r²SCAN's least direct gap, at the zone-boundary point k = (0.5, 0, 0), is forbidden or nearly so: its Kane energy 2|p|²/m is under 0.01 eV. The first transition at that point whose mean Kane energy is 1 eV or more lies 2.06 eV higher.", "Some polarisation reaches 1 per μm at 4.08 eV, and at 4.33 eV all of them do, a spread of 0.25 eV. The first polarisation lies at 31° from c and the last at 23° from a, 77° apart.", "Up to 11 eV, the mean ε₂, smoothed, has peaks of 0.64 at 4.7 eV and 5.1 at 7.3 eV.", "The remaining notes are on the crystal's structure and ground state.", "The magnetic order is undecided, since the lowest states are too close to rank with confidence.", "Without a U, the gap in r²SCAN of a compound with moments on an open d shell can be several times too narrow."]}, "run_times": {"this_property": ["HSE06 single point with band energies (38 atoms, 18 k-points, bands at 6 k-points, spin-polarised): 2.1 min on 32 vCPUs (AMD EPYC).", "r²SCAN single point with independent-particle optics, 2 runs (38 atoms, 72 k-points, spin-polarised): 1.9 min (1 k-point for the optics, 56 empty bands) and 46 min (122 empty bands) on 16 vCPUs (AMD EPYC).", "Together these used 14 vCPU-hours."]}}